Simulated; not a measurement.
{"formula": "YNiCu", "space_group": "Pmma", "property": "Bader charges", "method": {"name": "r²SCAN, with Bader's analysis of the density", "program": "our DFT code", "known_error": "In our tests on over 100 crystals, our DFT code's and VASP's mean charges of an element differed by 0.01 e in the median, and by about 0.3 e at most, in perchlorates, where our DFT code's match a calculation with all the electrons."}, "notes": ["A Bader charge is not an oxidation state: in a salt it's usually smaller, and in an alloy it also counts how the atoms share the space.", "Our own script averages the atoms' charges, and gives any maximum of the density on a bond between two like atoms of a non-metal or metalloid to those atoms.", "Electrons between the atoms, as in an electride, count as an atom's unless the density has a maximum there."], "values": {"mean_charges_e": {"Y": 1.7, "Ni": -0.95, "Cu": -0.75}, "mean_basin_volumes_Å3": {"Y": 15.4, "Ni": 18.3, "Cu": 19.3}}, "structure": {"cell": {"a": 3.997, "b": 3.683, "c": 7.195}, "sites": [["Y", "2e", 0.25, 0, 0.2338], ["Ni", "2f", 0.25, 0.5, 0.9189], ["Cu", "2f", 0.25, 0.5, 0.5898]], "relaxed_in": "r²SCAN", "starting_structure": "a calculated one from the Alexandria database"}, "ground_state": {"method": "r²SCAN", "program": "our DFT code", "energy_above_hull_meV_per_atom": 24, "magnetic_order": "none"}, "notes_on_the_results": {"notes": ["The remaining notes are on the crystal's structure and ground state.", "The crystal's relaxation began in space group P2/m with 6 atoms in the primitive cell, and ended within 0.03 Å of the higher symmetry of space group Pmma."]}, "run_times": {"this_property": ["Our DFT code, r²SCAN single point with Bader charges (6 atoms, 800 k-points): 45 s on 4 vCPUs (AMD EPYC)."]}}